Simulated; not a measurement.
{"formula": "AlP", "space_group": "F-43m", "property": "relaxed structure and ground state", "method": {"name": "MS2", "program": "VASP 6.6.1", "in_general": "The crystal is relaxed with density functional theory in VASP, a plane-wave PAW code, using MS2, a meta-GGA functional, with spin. DFT starts from a learned potential's guess (PET-MAD or PET-OMat) where that lies near the starting structure, and from the starting structure too where the guess goes far. A few collinear magnetic orders are tried wherever a moment survives, and the relaxation keeps the starting symmetry unless such an order lowers it. All this is at 0 K, for perfectly ordered crystals, without zero-point energy, spin–orbit coupling, a Hubbard U or long-range dispersion forces. VASP gives the energies, forces and stresses, and our own optimiser moves the atoms and the cell, with the stress corrected for the finite cutoff. In our tests, runs on one structure settled in states up to 0.17 eV per atom apart, and volumes were up to 8% too small."}, "structure": {"cell": {"a": 5.47}, "sites": [["Al", "4a", 0, 0, 0], ["P", "4c", 0.25, 0.25, 0.25]], "relaxed_in": "MS2", "starting_structure": "a measured one from the Crystallography Open Database", "before_relaxation": {"space_group": "F-43m", "cell": {"a": 5.451}, "sites": [["Al", "4a", 0, 0, 0], ["P", "4c", 0.25, 0.25, 0.25]]}}, "values": {"volume_Å3_per_atom": 20.46, "density_g_per_cm3": 2.35, "formation_energy_eV_per_atom": -0.765, "band_gap_eV": 1.99, "least_direct_gap_eV": 4.05, "magnetic_order": "none"}, "measured": ["Measured at an unlisted temperature: a = 5.451 Å (Wyckoff, Crystal Structures, volume 1, 1963; COD 9008831). That cell is probably in the old kX units, and so may be 0.2% too short. The relaxed volume is 1.1% larger."], "notes_on_the_results": {"notes": ["Relaxed AlP: space group F-43m, 2 atoms in the primitive cell, 20.46 Å³ per atom, 2.35 g/cm³", "Neighbours: Al has 4 P at 2.37 Å [AlP₄ tetrahedron]. P has 4 Al at 2.37 Å. The shortest Al–Al distance is 3.87 Å.", "Formation energy: −0.765 eV per atom, from fcc Al (space group Fm-3m) and black P (space group Cmce; measured enthalpies start from red P or else from white P, which lies higher).", "Magnetism: no moments survive from a start with parallel spins.", "Band gap (MS2): 1.99 eV, indirect, from Γ to X. The least direct gap is 4.05 eV, at X."]}, "run_times": {"this_calculation": ["The learned potential PET-MAD, first guess at the structure, which DFT may not use (2 atoms): 13 s on 4 vCPUs (AMD EPYC).", "VASP, MS2 single point, 2 runs (2 atoms): 16 s (5×5×5 k-mesh, spin-polarised, light settings) and 20 s (8×8×8 k-mesh) on 4 vCPUs (AMD EPYC).", "The learned potential PET-OMat, finite-difference Hessian to precondition DFT's relaxation (2 atoms): 9 s on 4 vCPUs (AMD EPYC).", "VASP, MS2 relaxation (2 atoms, 5×5×5 k-mesh, 3 steps): 36 s on 4 vCPUs (AMD EPYC).", "VASP, MS2 single point with band energies (2 atoms, 6×6×6 k-mesh, bands at 141 k-points): 81 s on 4 vCPUs (AMD EPYC).", "Together these used 12 vCPU-minutes."]}}